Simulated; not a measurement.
{"material": "amorphous SiO₂/largely crystalline HfO₂ with an oxide layer of 75% Al and 25% Ba", "family": "dipole layers between amorphous silica and largely crystalline hafnia", "design": {"dopant": "Ba", "codopant": "Al", "share": 75}, "added_cations_1e14_per_cm2": {"Al": 5.44, "Ba": 1.81}, "method": "Learned potentials made this structure. NEP89 quenched the two films, and PET-MAD relaxed them, and then, with every mass set to 25 u, melted the middle of the stack at 5000 K, held it at 3200 K for 4.5 ps, cooled it to 1400 K in 9 ps and then to 100 K, and relaxed it. r²SCAN at 500 eV (PAW, Γ point, dipole correction) then relaxed it for up to 12 steps, towards 0.12 eV/Å. Atoms tagged 0 stayed where the potentials put them, and those tagged 2 moved as one body. The undoped stacks' and crystalline oxides' values were calculated beforehand in the DFT code, with the same PAW files. A threshold shift is the vacuum step of a blank, which is the same stack with a layer of HfO₂, less this stack's.", "check_against_measurements": "This method missed its check: for six elements, differences between mean shifts were 0.32 V off, where 0.25 was allowed and predicting no change gives 0.44. That supports a large change's direction, and not its size. The other quantities are unchecked. Measured with Al alone, in other stacks: +40 mV for each 10¹⁴/cm² (Suarez-Segovia et al., IEEE Electron Device Letters), and +0.12 V for 0.56 nm of its oxide (Zheng et al., IEEE Transactions on Electron Devices, 2022). No measured shift was compared for Ba.", "limits": "There is no silicon channel, gate metal or fixed charge, and the layer was put at the interface by hand. The potentials have no explicit long-range electrostatics. PET-MAD's energies favour large dipoles more than r²SCAN's do, so it probably exaggerates differences between layers. The slab's free faces can set its gap. The melt's height is fixed by an assumed volume for each oxide, which the added thickness mostly repeats.", "note": "This is one small glass. Its step scatters from glass to glass by 0.6 to 1.2 V, depending on the layer, so only the mean of many is a prediction. A state's shares are as the DFT code divides it among the atoms, and another division would give other shares.", "zero_of_the_shifts": "The blank only adds HfO₂ to HfO₂, which should shift nothing, yet its vacuum step lies 0.26 ± 0.05 V from that of the stack with no layer, for an unknown cause. So the zero of these shifts is unsure by about that much, and those from the blank were mostly more negative than the measured ones.", "threshold_shift_of_all_cells_V": {"mean": -0.43, "standard_error": 0.08, "cells": 127, "mean_from_the_stack_with_no_layer": -0.165}, "r2SCAN": {"vacuum_step_hafnia_less_silica_eV": -0.474, "slab_gap_eV": 3.886, "highest_filled_state_shares": {"O": 0.95, "Si": 0.0, "Hf": 0.05, "Ba": 0.0, "Al": 0.0}, "lowest_empty_state_shares": {"O": 0.5, "Si": 0.02, "Hf": 0.38, "Ba": 0.06, "Al": 0.05}, "threshold_shift_V": -1.143, "largest_force_left_eV_per_angstrom": 0.075, "dopants": {"Al": {"effective_coordination_number": 4.07, "oxygen_bond_angstrom": 1.785, "share_of_its_oxygens_on_Si": 0.33, "share_of_its_oxygens_on_Hf": 0.56}, "Ba": {"effective_coordination_number": 3.73, "oxygen_bond_angstrom": 2.623, "share_of_its_oxygens_on_Si": 0.38, "share_of_its_oxygens_on_Hf": 0.62}}, "Si_O_Si_bridges": 44, "oxygens_on_one_Si": 8, "O_O_bonds": 0}, "structure_from_the_learned_potentials": {"cell_angstrom": [10.5, 10.5, 29.0], "elements": "O O O O Si O Si O O O O O Si O O Si Si Si O Si Si O O O Si O Si O O Si O O O Si O O O O O Si Si O O Si O O O O O Si Si O O O O O O Si Si O Si O O O Si Si O O Si O O Si O O Hf Hf O O O O O O O O O Hf Hf O Hf O Hf Hf Hf Hf O O Hf O Hf O O O O O O O O Hf Hf O Hf Hf Hf O O O Hf O O O O O O Hf O Hf O O O O O O Hf Hf O O O Hf O O O O Hf Hf O Ba O Ba O O O Al O Al O O O O Al Al Al Al O", "tags": "1011000011011110101110010000111011011111000100010111010000001110010100101121121211222112121112222122121112122222112222212112111112122121111222121111111111111111111", "positions_angstrom": [[4.3, 8.58, 9.822], [8.443, 6.073, 7.799], [6.108, 4.051, 11.648], [5.191, 4.941, 14.205], [9.724, 2.888, 8.281], [2.887, 0.908, 7.985], [4.263, 3.494, 6.953], [10.034, 6.24, 5.79], [0.674, 8.818, 10.226], [7.603, 10.008, 13.226], [4.219, 4.968, 6.286], [9.971, 6.551, 10.137], [3.484, 1.798, 9.216], [5.249, 6.042, 10.014], [2.023, 4.362, 11.83], [7.697, 0.242, 5.81], [1.658, 2.782, 11.631], [8.454, 5.959, 6.166], [0.058, 2.796, 11.411], [2.288, 5.936, 11.802], [6.376, 5.519, 11.02], [3.634, 6.554, 8.148], [2.22, 6.694, 5.984], [9.607, 0.31, 11.618], [1.938, 1.7, 6.899], [7.77, 4.581, 5.576], [6.352, 8.117, 6.07], [4.83, 7.526, 5.926], [7.772, 5.372, 10.23], [5.142, 9.885, 10.346], [5.943, 2.005, 13.211], [3.028, 2.708, 6.197], [8.909, 8.832, 8.962], [9.031, 5.612, 9.238], [8.655, 2.882, 7.093], [9.211, 1.848, 9.43], [6.258, 6.502, 12.32], [2.651, 6.534, 10.365], [10.104, 9.641, 14.039], [9.36, 1.8, 11.042], [7.491, 9.409, 8.454], [9.236, 10.458, 5.367], [0.541, 7.594, 7.884], [9.11, 9.76, 12.759], [6.641, 9.567, 5.338], [3.904, 3.24, 8.545], [10.012, 4.357, 8.915], [6.669, 9.776, 9.796], [6.643, 8.289, 7.653], [4.004, 6.996, 9.618], [6.985, 3.135, 12.651], [4.913, 7.674, 14.272], [7.672, 0.173, 7.445], [9.291, 8.25, 12.082], [0.144, 10.117, 7.652], [0.609, 8.67, 5.483], [5.844, 3.1, 6.782], [0.024, 8.908, 8.732], [0.727, 7.261, 6.284], [7.322, 1.73, 5.258], [10.49, 7.645, 11.171], [2.399, 2.175, 10.336], [1.003, 6.903, 12.244], [1.306, 0.767, 5.727], [0.179, 10.134, 6.021], [5.016, 6.34, 13.403], [0.671, 2.4, 7.7], [8.024, 2.33, 11.743], [3.73, 6.478, 6.55], [7.495, 7.1, 5.524], [4.626, 0.838, 9.818], [7.357, 3.101, 6.165], [2.946, 7.517, 18.875], [5.105, 9.106, 20.051], [7.506, 7.311, 23.314], [0.807, 3.767, 19.634], [5.476, 3.037, 15.877], [8.654, 2.062, 23.741], [8.497, 4.276, 16.303], [8.98, 3.813, 21.928], [8.779, 1.586, 15.411], [0.064, 8.982, 20.008], [3.404, 5.558, 23.739], [1.006, 3.809, 21.736], [0.967, 9.061, 23.694], [0.824, 0.453, 19.558], [8.157, 3.927, 18.398], [8.655, 9.06, 23.742], [6.478, 7.474, 19.639], [6.255, 3.814, 21.729], [4.007, 9.131, 18.224], [3.772, 1.857, 18.541], [1.105, 7.011, 19.572], [7.506, 3.812, 23.315], [3.41, 9.065, 23.738], [6.214, 9.063, 23.683], [4.846, 9.064, 22.208], [10.097, 3.702, 18.131], [10.098, 9.062, 22.219], [3.409, 2.062, 23.738], [4.179, 5.79, 16.378], [3.726, 3.812, 21.921], [6.407, 4.708, 17.785], [5.179, 5.821, 20.049], [10.187, 0.064, 17.952], [3.73, 7.312, 21.928], [3.603, 3.682, 17.685], [4.845, 2.064, 22.208], [7.509, 0.31, 23.315], [0.965, 2.063, 23.696], [10.097, 2.063, 22.22], [2.259, 3.81, 23.318], [6.51, 0.59, 19.581], [0.286, 3.49, 14.593], [8.978, 7.315, 21.923], [6.209, 5.562, 23.686], [2.259, 7.312, 23.319], [6.256, 7.31, 21.727], [1.008, 7.314, 21.735], [5.382, 7.453, 17.926], [3.729, 0.314, 21.922], [2.109, 2.192, 19.546], [8.889, 8.962, 16.392], [2.264, 0.311, 23.32], [7.556, 2.141, 18.899], [9.205, 8.583, 18.306], [4.835, 0.306, 14.551], [10.2, 2.004, 20.163], [4.942, 1.953, 20.074], [0.962, 5.566, 23.687], [3.892, 8.7, 16.332], [8.652, 5.564, 23.738], [4.843, 5.561, 22.21], [4.015, 5.7, 18.486], [6.213, 2.064, 23.682], [7.578, 9.377, 19.334], [10.29, 5.53, 20.146], [6.629, 4.78, 15.788], [6.806, 6.73, 15.703], [8.982, 0.312, 21.929], [1.008, 0.311, 21.739], [6.257, 0.311, 21.729], [9.952, 0.168, 15.889], [10.093, 5.565, 22.214], [7.784, 3.855, 13.902], [9.257, 7.046, 14.91], [5.195, 0.406, 18.023], [2.825, 9.373, 14.053], [2.001, 1.842, 12.878], [8.149, 6.869, 18.833], [2.588, 0.031, 18.523], [4.795, 2.028, 14.627], [1.283, 0.838, 15.448], [3.965, 4.07, 15.974], [3.517, 6.306, 12.749], [5.062, 9.909, 11.946], [0.217, 7.333, 17.871], [3.198, 2.883, 14.934], [1.554, 2.306, 14.52], [5.993, 0.118, 13.228], [9.147, 3.224, 15.014], [5.117, 7.402, 16.036], [2.225, 5.219, 19.323]]}, "structure_after_r2SCAN": {"cell_angstrom": [10.5, 10.5, 29.0], "elements": "O O O O Si O Si O O O O O Si O O Si Si Si O Si Si O O O Si O Si O O Si O O O Si O O O O O Si Si O O Si O O O O O Si Si O O O O O O Si Si O Si O O O Si Si O O Si O O Si O O Hf Hf O O O O O O O O O Hf Hf O Hf O Hf Hf Hf Hf O O Hf O Hf O O O O O O O O Hf Hf O Hf Hf Hf O O O Hf O O O O O O Hf O Hf O O O O O O Hf Hf O O O Hf O O O O Hf Hf O Ba O Ba O O O Al O Al O O O O Al Al Al Al O", "tags": "1011000011011110101110010000111011011111000100010111010000001110010100101121121211222112121112222122121112122222112222212112111112122121111222121111111111111111111", "positions_angstrom": [[4.382, 8.601, 9.828], [8.443, 6.073, 7.799], [6.195, 4.148, 11.721], [5.355, 5.078, 14.258], [9.724, 2.888, 8.281], [2.887, 0.908, 7.985], [4.263, 3.494, 6.953], [10.034, 6.24, 5.79], [0.684, 8.845, 10.217], [7.682, 10.106, 13.284], [4.219, 4.968, 6.286], [10.005, 6.578, 10.159], [3.496, 1.796, 9.219], [5.312, 6.04, 9.957], [2.142, 4.439, 11.835], [7.697, 0.242, 5.81], [1.77, 2.858, 11.67], [8.454, 5.959, 6.166], [0.169, 2.842, 11.457], [2.378, 6.019, 11.868], [6.415, 5.595, 11.032], [3.634, 6.554, 8.148], [2.22, 6.694, 5.984], [9.7, 0.389, 11.717], [1.938, 1.7, 6.899], [7.77, 4.581, 5.576], [6.352, 8.117, 6.07], [4.83, 7.526, 5.926], [7.812, 5.437, 10.252], [5.196, 9.918, 10.372], [6.065, 2.115, 13.272], [3.028, 2.708, 6.197], [8.909, 8.816, 8.944], [9.062, 5.639, 9.246], [8.655, 2.882, 7.093], [9.272, 1.87, 9.476], [6.228, 6.638, 12.27], [2.77, 6.613, 10.441], [10.188, 9.715, 14.144], [9.456, 1.859, 11.092], [7.491, 9.409, 8.454], [9.236, 10.458, 5.367], [0.541, 7.594, 7.884], [9.197, 9.826, 12.856], [6.641, 9.567, 5.338], [3.904, 3.24, 8.545], [10.012, 4.357, 8.915], [6.714, 9.807, 9.805], [6.643, 8.289, 7.653], [4.077, 7.02, 9.603], [7.103, 3.239, 12.702], [5.072, 7.785, 14.356], [7.672, 0.173, 7.445], [9.377, 8.332, 12.14], [0.144, 10.117, 7.652], [0.609, 8.67, 5.483], [5.844, 3.1, 6.782], [0.024, 8.908, 8.732], [0.727, 7.261, 6.284], [7.322, 1.73, 5.258], [10.522, 7.683, 11.198], [2.452, 2.186, 10.369], [1.053, 6.942, 12.252], [1.306, 0.767, 5.727], [0.179, 10.134, 6.021], [5.096, 6.461, 13.463], [0.671, 2.4, 7.7], [8.129, 2.444, 11.771], [3.73, 6.478, 6.55], [7.495, 7.1, 5.524], [4.648, 0.839, 9.797], [7.357, 3.101, 6.165], [3.442, 7.722, 19.08], [5.548, 9.38, 20.195], [7.98, 7.606, 23.494], [1.154, 4.064, 19.797], [5.654, 3.175, 15.934], [9.127, 2.356, 23.922], [8.672, 4.344, 16.366], [9.454, 4.108, 22.109], [8.949, 1.68, 15.517], [0.493, 9.257, 20.192], [3.877, 5.852, 23.919], [1.48, 4.103, 21.916], [1.44, 9.356, 23.874], [1.189, 0.725, 19.7], [8.416, 4.097, 18.444], [9.129, 9.354, 23.922], [6.881, 7.724, 19.792], [6.728, 4.108, 21.909], [4.411, 9.345, 18.356], [4.15, 2.056, 18.738], [1.604, 7.281, 19.77], [7.98, 4.106, 23.495], [3.883, 9.36, 23.918], [6.687, 9.358, 23.863], [5.319, 9.358, 22.389], [10.366, 4.12, 18.33], [10.571, 9.357, 22.4], [3.882, 2.357, 23.918], [4.506, 5.937, 16.498], [4.199, 4.106, 22.101], [6.628, 4.897, 17.879], [5.622, 6.078, 20.216], [10.57, 0.301, 18.063], [4.203, 7.607, 22.109], [3.95, 3.851, 17.844], [5.319, 2.358, 22.388], [7.982, 0.605, 23.495], [1.438, 2.358, 23.877], [10.57, 2.357, 22.401], [2.732, 4.105, 23.499], [6.879, 0.772, 19.745], [0.421, 3.593, 14.65], [9.452, 7.609, 22.104], [6.682, 5.857, 23.866], [2.732, 7.606, 23.5], [6.729, 7.605, 21.907], [1.481, 7.609, 21.915], [5.797, 7.665, 18.035], [4.202, 0.609, 22.102], [2.441, 2.456, 19.624], [9.225, 9.087, 16.61], [2.737, 0.606, 23.5], [7.919, 2.305, 18.985], [9.643, 8.796, 18.528], [4.92, 0.456, 14.586], [10.592, 2.292, 20.327], [5.346, 2.192, 20.242], [1.435, 5.861, 23.867], [4.207, 8.871, 16.473], [9.125, 5.859, 23.918], [5.316, 5.856, 22.391], [4.477, 5.869, 18.637], [6.686, 2.359, 23.862], [8.021, 9.609, 19.536], [10.772, 5.855, 20.348], [6.801, 4.915, 15.841], [7.061, 6.856, 15.733], [9.455, 0.606, 22.109], [1.481, 0.605, 21.92], [6.73, 0.606, 21.909], [10.165, 0.301, 16.006], [10.566, 5.86, 22.394], [7.917, 3.939, 13.955], [9.558, 7.116, 15.231], [5.574, 0.618, 18.172], [2.97, 9.462, 14.228], [2.179, 1.995, 12.95], [8.537, 7.092, 18.962], [2.987, 0.226, 18.758], [4.923, 2.18, 14.698], [1.472, 0.947, 15.471], [4.16, 4.213, 16.129], [3.544, 6.409, 12.9], [5.151, 10.002, 11.972], [0.692, 7.602, 18.072], [3.343, 3.06, 15.069], [1.724, 2.45, 14.591], [6.075, 0.225, 13.265], [9.281, 3.301, 15.045], [5.404, 7.569, 16.129], [2.647, 5.442, 19.446]]}, "run_times": ["melt and quench of 2 cells with the learned potential PET-MAD, 64 runs (163 atoms): 2,420 to 5,878 s each on 4 vCPUs (AMD EPYC, Intel Xeon).", "r²SCAN relaxation, 127 runs (163 atoms): 106 to 1,000 s each on 16 vCPUs (AMD EPYC, Intel Xeon).", "HSE06 single point, 4 runs (163 atoms): 404 to 1,352 s each on 16 vCPUs (AMD EPYC, Intel Xeon)."]}